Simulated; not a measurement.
{"formula": "Sr2CuTeO6", "space_group": "I4/m", "property": "vacancy", "of": {"defect": "Cu vacancy", "charge": 0}, "method": {"name": "r²SCAN supercell, relaxed in a fixed cell", "program": "dft", "known_error": "In 25 pure metals the vacancy's energy was 0.3 eV from the measured one on average and up to 1.1 eV off, and five vacancies other than O's in compounds with a gap were 0.2 to 1.1 eV too low; no alloy or metallic compound was checked, and of magnetic compounds only two oxides, whose O vacancies were 0.3 and 0.9 eV too high."}, "notes": ["Only the neutral defect was calculated, though in a crystal with a gap a charged one may cost less.", "The values leave out spin–orbit coupling.", "The remaining notes are on the crystal's structure and ground state.", "r²SCAN can choose the wrong magnetic order, or give one to a crystal that really has none."], "caution": "The crystal's structure or ground state is in some doubt; see the notes after the results.", "structure": {"cell": {"a": 5.415, "c": 8.564}, "sites": [["Sr", "4d", 0, 0.5, 0.25], ["Cu", "2a", 0, 0, 0], ["Te", "2b", 0, 0, 0.5], ["O", "4e", 0, 0, 0.2762], ["O", "8h", 0.2017, 0.3025, 0]], "relaxed_in": "r²SCAN", "starting_structure": "a measured one from the Crystallography Open Database"}, "values": {"formation_energy_with_its_atom_put_in_its_element_eV": null, "element_as": null, "change_of_net_moment_muB": null}, "ground_state": {"method": "r²SCAN", "program": "dft", "energy_above_hull_meV_per_atom": 0, "magnetic_order": "antiferromagnetic"}, "notes_on_the_results": {"notes": ["Its energy isn't settled. It changes the moments of atoms over 5.4 Å away by up to 0.7 μB, so the supercell has left the crystal's magnetic state. In a supercell of 80 atoms that repeats every 10.8 Å, the calculation gave 3.02 eV for the vacancy, against fcc Cu (space group Fm-3m). That is after 0.32 eV was taken off, by an estimate, for electrons or holes that crowd the bands. The cell's net moment changed by 0.78 μB. A lone vacancy's energy in this crystal may be very different, so nothing here counts as a value. A learned potential (PET-OMat) gave DFT its first guess. Four further starting structures for DFT had a new bond between two of the vacancy's anions. One of those gave the lowest form, though those anions moved apart again.", "The remaining notes are on the crystal's structure and ground state.", "Without a U, the gap in r²SCAN of a compound with moments on an open d shell can be several times too narrow."]}, "run_times": {"this_property": ["The learned potential PET-OMat, relaxations of a supercell with a vacancy (79 atoms, 1 defect position): 67 s on 16 vCPUs (AMD EPYC).", "r²SCAN relaxation in a fixed cell, 6 runs (8 k-points, spin-polarised): from 46 s (80 atoms, 5 steps) to 5.6 min (79 atoms, 23 steps) on 16 vCPUs (AMD EPYC), summing to 17 min.", "r²SCAN single point, 9 runs (spin-polarised): from 9 s (20 atoms, 64 k-points) to 89 s (79 atoms, 16 k-points) on 16 vCPUs (AMD EPYC), summing to 7.4 min.", "r²SCAN single point (20 atoms, 32 k-points, spin-polarised): 18 s on 4 vCPUs (AMD EPYC).", "Together these used 6.9 vCPU-hours.", "Its runs, timed or not, include those on the perfect crystal, but not any shared ones behind its element's energy."]}}